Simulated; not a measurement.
{"material": "amorphous SiO₂/largely crystalline HfO₂ with an oxide layer of 75% Ge and 25% Ce", "family": "dipole layers between amorphous silica and largely crystalline hafnia", "design": {"dopant": "Ge", "codopant": "Ce", "share": 25}, "added_cations_1e14_per_cm2": {"Ce": 1.81, "Ge": 5.44}, "method": "Learned potentials made this structure. NEP89 quenched the two films, and PET-MAD relaxed them, and then, with every mass set to 25 u, melted the middle of the stack at 5000 K, held it at 3200 K for 4.5 ps, cooled it to 1400 K in 9 ps and then to 100 K, and relaxed it. r²SCAN at 500 eV (PAW, Γ point, dipole correction) then relaxed it for up to 12 steps, towards 0.12 eV/Å. Atoms tagged 0 stayed where the potentials put them, and those tagged 2 moved as one body. The undoped stacks' and crystalline oxides' values were calculated beforehand in the DFT code, with the same PAW files. A threshold shift is the vacuum step of a blank, which is the same stack with a layer of HfO₂, less this stack's.", "check_against_measurements": "This method missed its check: for six elements, differences between mean shifts were 0.32 V off, where 0.25 was allowed and predicting no change gives 0.44. That supports a large change's direction, and not its size. The other quantities are unchecked. No measured shift was compared for Ce. No measured shift was compared for Ge.", "limits": "There is no silicon channel, gate metal or fixed charge, and the layer was put at the interface by hand. The potentials have no explicit long-range electrostatics. PET-MAD's energies favour large dipoles more than r²SCAN's do, so it probably exaggerates differences between layers. The slab's free faces can set its gap. The melt's height is fixed by an assumed volume for each oxide, which the added thickness mostly repeats.", "note": "This is one small glass. Its step scatters from glass to glass by 0.6 to 1.2 V, depending on the layer, so only the mean of many is a prediction. A state's shares are as the DFT code divides it among the atoms, and another division would give other shares.", "zero_of_the_shifts": "The blank only adds HfO₂ to HfO₂, which should shift nothing, yet its vacuum step lies 0.26 ± 0.05 V from that of the stack with no layer, for an unknown cause. So the zero of these shifts is unsure by about that much, and those from the blank were mostly more negative than the measured ones.", "threshold_shift_of_all_cells_V": {"mean": -0.281, "standard_error": 0.07, "cells": 121, "mean_from_the_stack_with_no_layer": -0.006}, "r2SCAN": {"vacuum_step_hafnia_less_silica_eV": -0.79, "slab_gap_eV": 0.73, "highest_filled_state_shares": {"O": 0.95, "Si": 0.0, "Hf": 0.05, "Ge": 0.0, "Ce": 0.0}, "lowest_empty_state_shares": {"O": 0.03, "Si": 0.0, "Hf": 0.0, "Ge": 0.0, "Ce": 0.96}, "threshold_shift_V": -0.703, "largest_force_left_eV_per_angstrom": 0.098, "dopants": {"Ce": {"effective_coordination_number": 3.76, "oxygen_bond_angstrom": 2.137, "share_of_its_oxygens_on_Si": 0.5, "share_of_its_oxygens_on_Hf": 0.25}, "Ge": {"effective_coordination_number": 4.19, "oxygen_bond_angstrom": 1.793, "share_of_its_oxygens_on_Si": 0.05, "share_of_its_oxygens_on_Hf": 0.71}}, "Si_O_Si_bridges": 44, "oxygens_on_one_Si": 8, "O_O_bonds": 0}, "HSE06_on_that_structure": {"vacuum_step_hafnia_less_silica_eV": -0.853, "slab_gap_eV": 2.155}, "structure_from_the_learned_potentials": {"cell_angstrom": [10.5, 10.5, 29.0], "elements": "O Si Si O O Si Si O O Si O O Si O O O O O Si O O O O O O O O O Si O O Si O O O Si Si O O O Si O O O Si O O Si O O Si Si Si O Si O O O O Si O O Si Si Si O Si Si O O O O Hf Hf O Hf Hf O O O Hf Hf O O O O O O O O O O Hf O O O Hf Hf Hf O O O O O O Hf O Hf O O O O O O O O O Hf Hf Hf O O O Hf O O O Hf O O Hf Hf Hf O O Hf O O Hf O O Hf O Hf O Ge Ge O O O O O O Ce O Ge O O O Ge O O Ce O O Ge Ge O", "tags": "100010111110100100110000101010101110111100001000010111000110101000100110121112112212122212122221121221112221121211222221211111121211212222111122111111111111111111111111", "positions_angstrom": [[10.178, 0.126, 9.767], [2.773, 7.508, 5.969], [5.548, 6.995, 6.773], [3.584, 1.217, 7.714], [2.59, 1.223, 10.235], [3.217, 6.475, 8.48], [0.031, 4.504, 10.301], [2.595, 3.026, 12.252], [4.588, 10.146, 9.552], [4.735, 9.216, 10.882], [8.31, 2.472, 9.09], [2.497, 7.604, 7.569], [1.69, 2.298, 11.056], [8.548, 8.969, 5.811], [0.393, 4.509, 6.548], [1.621, 7.441, 12.51], [6.854, 7.806, 7.285], [10.115, 5.268, 8.911], [3.908, 1.109, 9.282], [4.488, 9.498, 18.1], [9.142, 8.653, 8.382], [6.147, 5.694, 6.012], [2.276, 0.732, 5.582], [8.913, 0.657, 7.349], [1.123, 3.341, 9.951], [10.33, 0.14, 5.204], [0.366, 1.65, 11.756], [8.212, 4.478, 7.255], [10.204, 0.209, 11.401], [4.796, 1.503, 5.432], [9.208, 3.896, 11.036], [2.027, 4.667, 6.502], [2.962, 6.824, 10.038], [8.686, 10.386, 11.9], [4.873, 2.339, 9.752], [0.05, 9.358, 8.802], [5.4, 3.844, 9.464], [4.337, 7.001, 17.704], [5.948, 10.004, 11.776], [3.233, 9.157, 11.48], [6.69, 4.342, 6.712], [7.545, 0.778, 5.088], [4.416, 7.71, 5.817], [2.776, 3.269, 6.092], [7.287, 0.363, 11.228], [5.593, 3.934, 7.855], [2.401, 5.958, 5.534], [9.656, 5.201, 7.364], [9.346, 6.672, 6.753], [7.278, 1.974, 11.468], [8.824, 0.057, 5.816], [4.241, 6.337, 10.96], [1.676, 8.613, 11.38], [0.996, 8.482, 9.86], [1.202, 10.078, 5.909], [2.55, 5.073, 7.99], [4.798, 6.534, 8.134], [0.718, 5.296, 11.521], [4.46, 4.937, 10.154], [6.364, 1.635, 5.845], [6.773, 4.199, 10.23], [6.475, 1.238, 7.427], [7.919, 3.125, 10.524], [3.366, 1.736, 6.199], [7.773, 1.135, 8.411], [0.888, 9.844, 7.5], [7.904, 8.332, 16.693], [8.456, 7.984, 7.077], [6.737, 3.186, 5.6], [3.889, 5.944, 12.467], [7.336, 0.127, 9.614], [1.851, 8.677, 5.316], [4.262, 3.197, 19.814], [4.531, 2.188, 23.486], [8.692, 2.986, 15.595], [6.339, 0.464, 18.466], [1.068, 7.521, 19.89], [2.78, 1.039, 23.91], [9.389, 10.035, 20.06], [4.606, 1.374, 19.002], [2.777, 10.105, 22.383], [6.283, 10.104, 22.381], [9.824, 2.337, 19.616], [4.53, 3.441, 21.904], [7.091, 0.949, 14.038], [6.282, 8.731, 23.851], [9.78, 8.73, 23.862], [8.041, 8.693, 21.9], [1.32, 8.799, 18.509], [2.778, 6.292, 23.911], [6.253, 9.781, 20.242], [4.53, 0.716, 22.095], [9.778, 4.85, 22.387], [8.03, 5.968, 22.091], [6.281, 1.039, 23.909], [3.021, 9.934, 20.268], [7.955, 8.319, 19.889], [4.53, 7.438, 23.483], [5.925, 5.72, 18.081], [1.022, 8.692, 21.9], [8.033, 3.443, 21.902], [1.844, 7.593, 16.196], [6.257, 7.114, 19.618], [3.729, 0.706, 13.66], [1.029, 0.719, 22.094], [2.777, 4.852, 22.389], [4.529, 5.966, 22.096], [0.997, 3.778, 19.55], [6.143, 4.482, 20.141], [6.282, 3.48, 23.857], [2.352, 2.193, 19.526], [8.032, 0.719, 22.091], [4.624, 8.509, 15.277], [2.99, 7.189, 20.251], [1.029, 3.441, 21.907], [2.776, 8.731, 23.851], [6.28, 6.29, 23.91], [8.032, 2.186, 23.485], [6.28, 4.852, 22.386], [0.65, 9.445, 16.591], [4.531, 8.691, 21.9], [2.208, 4.983, 15.839], [4.714, 4.036, 17.999], [8.298, 4.762, 16.243], [1.12, 5.872, 18.52], [4.376, 3.29, 14.625], [9.806, 4.648, 20.331], [8.032, 7.438, 23.482], [10.147, 0.142, 15.338], [9.776, 3.478, 23.861], [8.428, 1.014, 15.564], [2.802, 0.413, 18.564], [1.027, 7.439, 23.484], [2.789, 4.527, 20.273], [9.777, 6.287, 23.912], [9.78, 10.1, 22.385], [9.78, 1.035, 23.912], [1.028, 5.967, 22.096], [4.491, 8.318, 19.83], [1.59, 2.639, 14.663], [6.215, 4.468, 16.16], [8.067, 3.566, 19.838], [2.78, 3.481, 23.862], [1.029, 2.185, 23.489], [7.428, 9.427, 15.583], [3.657, 8.391, 16.722], [1.92, 3.252, 16.285], [9.559, 7.29, 19.919], [8.417, 0.799, 17.63], [2.664, 9.948, 16.556], [7.285, 6.804, 16.665], [0.68, 0.59, 17.92], [0.7, 9.681, 12.104], [1.942, 5.552, 13.193], [5.936, 1.497, 16.535], [3.135, 2.295, 13.838], [9.514, 8.297, 16.808], [7.082, 1.908, 19.543], [5.241, 7.65, 10.83], [9.705, 0.782, 18.868], [0.761, 3.436, 17.538], [7.925, 4.701, 18.16], [5.53, 10.251, 14.447], [3.304, 2.291, 16.794], [10.074, 5.697, 15.964], [5.015, 3.064, 16.342], [1.093, 6.052, 16.77], [7.347, 9.028, 18.075]]}, "structure_after_r2SCAN": {"cell_angstrom": [10.5, 10.5, 29.0], "elements": "O Si Si O O Si Si O O Si O O Si O O O O O Si O O O O O O O O O Si O O Si O O O Si Si O O O Si O O O Si O O Si O O Si Si Si O Si O O O O Si O O Si Si Si O Si Si O O O O Hf Hf O Hf Hf O O O Hf Hf O O O O O O O O O O Hf O O O Hf Hf Hf O O O O O O Hf O Hf O O O O O O O O O Hf Hf Hf O O O Hf O O O Hf O O Hf Hf Hf O O Hf O O Hf O O Hf O Hf O Ge Ge O O O O O O Ce O Ge O O O Ge O O Ce O O Ge Ge O", "tags": "100010111110100100110000101010101110111100001000010111000110101000100110121112112212122212122221121221112221121211222221211111121211212222111122111111111111111111111111", "positions_angstrom": [[10.151, 0.114, 9.764], [2.773, 7.508, 5.969], [5.548, 6.995, 6.773], [3.584, 1.217, 7.714], [2.556, 1.219, 10.177], [3.217, 6.475, 8.48], [0.024, 4.509, 10.276], [2.477, 3.142, 12.057], [4.565, 10.146, 9.489], [4.728, 9.226, 10.812], [8.335, 2.481, 9.065], [2.497, 7.604, 7.569], [1.618, 2.303, 10.929], [8.548, 8.969, 5.811], [0.393, 4.509, 6.548], [1.626, 7.444, 12.461], [6.854, 7.806, 7.285], [10.115, 5.268, 8.911], [3.904, 1.121, 9.272], [3.997, 9.735, 17.753], [9.142, 8.653, 8.382], [6.147, 5.694, 6.012], [2.276, 0.732, 5.582], [8.913, 0.657, 7.349], [1.027, 3.31, 9.821], [10.33, 0.14, 5.204], [0.34, 1.655, 11.702], [8.212, 4.478, 7.255], [10.167, 0.212, 11.395], [4.796, 1.503, 5.432], [9.207, 3.934, 11.04], [2.027, 4.667, 6.502], [2.976, 6.826, 10.036], [8.649, 10.42, 11.916], [4.868, 2.343, 9.758], [0.05, 9.358, 8.802], [5.402, 3.848, 9.462], [3.826, 7.23, 17.415], [5.882, 10.055, 11.715], [3.24, 9.17, 11.452], [6.69, 4.342, 6.712], [7.545, 0.778, 5.088], [4.416, 7.71, 5.817], [2.776, 3.269, 6.092], [7.248, 0.418, 11.251], [5.593, 3.934, 7.855], [2.401, 5.958, 5.534], [9.656, 5.201, 7.364], [9.346, 6.672, 6.753], [7.278, 2.032, 11.424], [8.824, 0.057, 5.816], [4.277, 6.362, 10.936], [1.678, 8.631, 11.357], [1.011, 8.488, 9.838], [1.202, 10.078, 5.909], [2.55, 5.073, 7.99], [4.798, 6.534, 8.134], [0.759, 5.317, 11.44], [4.472, 4.945, 10.16], [6.364, 1.635, 5.845], [6.795, 4.234, 10.173], [6.475, 1.238, 7.427], [7.936, 3.161, 10.482], [3.366, 1.736, 6.199], [7.773, 1.135, 8.411], [0.888, 9.844, 7.5], [7.446, 8.545, 16.389], [8.456, 7.984, 7.077], [6.737, 3.186, 5.6], [3.949, 6.018, 12.454], [7.328, 0.157, 9.632], [1.851, 8.677, 5.316], [3.719, 3.448, 19.486], [3.974, 2.441, 23.141], [8.226, 3.219, 15.282], [5.832, 0.693, 18.144], [0.534, 7.775, 19.567], [2.223, 1.292, 23.565], [8.861, 10.274, 19.727], [4.11, 1.635, 18.673], [2.221, 10.358, 22.037], [5.726, 10.357, 22.036], [9.303, 2.564, 19.278], [3.974, 3.694, 21.559], [6.651, 1.145, 13.746], [5.726, 8.984, 23.506], [9.224, 8.983, 23.517], [7.485, 8.946, 21.554], [0.804, 8.998, 18.152], [2.222, 6.545, 23.566], [5.704, 10.022, 19.902], [3.974, 0.969, 21.75], [9.221, 5.103, 22.042], [7.473, 6.222, 21.746], [5.725, 1.292, 23.564], [2.486, 10.188, 19.903], [7.426, 8.54, 19.569], [3.973, 7.691, 23.138], [5.434, 5.949, 17.769], [0.466, 8.945, 21.554], [7.476, 3.696, 21.557], [1.376, 7.795, 15.869], [5.736, 7.349, 19.299], [3.248, 0.82, 13.532], [0.473, 0.972, 21.748], [2.22, 5.105, 22.044], [3.972, 6.219, 21.751], [0.455, 4.018, 19.234], [5.6, 4.717, 19.767], [5.725, 3.733, 23.512], [1.838, 2.448, 19.168], [7.476, 0.972, 21.745], [4.159, 8.65, 14.98], [2.447, 7.44, 19.941], [0.473, 3.694, 21.562], [2.22, 8.984, 23.505], [5.724, 6.544, 23.564], [7.476, 2.439, 23.139], [5.724, 5.106, 22.041], [0.185, 9.664, 16.244], [3.975, 8.944, 21.554], [1.765, 5.193, 15.626], [4.173, 4.27, 17.643], [7.813, 4.994, 15.914], [0.579, 6.105, 18.21], [3.887, 3.562, 14.375], [9.262, 4.886, 19.99], [7.475, 7.691, 23.137], [9.729, 0.393, 14.983], [9.219, 3.731, 23.515], [8.014, 1.249, 15.234], [2.314, 0.683, 18.207], [0.47, 7.692, 23.138], [2.245, 4.776, 19.929], [9.22, 6.54, 23.566], [9.224, 10.353, 22.039], [9.224, 1.288, 23.566], [0.471, 6.22, 21.75], [3.952, 8.555, 19.497], [1.145, 2.959, 14.333], [5.736, 4.701, 15.849], [7.548, 3.791, 19.5], [2.224, 3.734, 23.517], [0.473, 2.438, 23.144], [6.996, 9.637, 15.268], [3.16, 8.6, 16.41], [1.4, 3.46, 16.021], [9.019, 7.513, 19.587], [7.929, 1.025, 17.278], [2.184, 10.156, 16.215], [6.804, 7.031, 16.372], [0.184, 0.803, 17.589], [0.679, 9.683, 12.076], [1.993, 5.539, 13.128], [5.416, 1.721, 16.22], [2.725, 2.417, 13.69], [9.054, 8.507, 16.474], [6.598, 2.121, 19.199], [5.266, 7.678, 10.76], [9.201, 1.006, 18.526], [0.198, 3.651, 17.214], [7.429, 4.918, 17.828], [5.112, 10.404, 14.229], [2.779, 2.46, 16.454], [9.598, 5.912, 15.641], [4.54, 3.307, 16.07], [0.586, 6.293, 16.468], [6.867, 9.262, 17.746]]}, "run_times": ["melt and quench of 2 cells with the learned potential PET-MAD, 64 runs (168 atoms): 2,099 to 6,248 s each on 4 vCPUs (AMD EPYC, Intel Xeon).", "r²SCAN relaxation, 127 runs (168 atoms): 336 to 10,335 s each on 16 vCPUs (AMD EPYC, Intel Xeon).", "HSE06 single point, 4 runs (168 atoms): 605 to 1,280 s each on 16 vCPUs (AMD EPYC, Intel Xeon)."]}